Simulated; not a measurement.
{"formula": "La3Ni4Al7", "space_group": "C2/m", "property": "electric field gradients and quadrupole couplings", "method": {"name": "r²SCAN", "program": "our DFT code", "known_error": "In our tests on 74 crystals, 83 quadrupole couplings of various elements lay typically 10% from the measured ones, and within 25% four times in five, though small ones can be far off."}, "notes": ["The gradients are for atoms at rest. Vzz is the tensor's principal value of largest size. A coupling is the size of eQVzz/h, for the isotope's tabulated quadrupole moment Q (Stone, IAEA, INDC(NDS)-0833, 2021). A site's number counts its element's sites in the structure's order."], "caution": "Some of these results are doubtful; see the notes after them.", "structure": {"cell": {"a": 15.413, "b": 4.197, "c": 9.608, "beta": 124.59}, "sites": [["La", "2a", 0, 0, 0], ["La", "4i", 0.3043, 0, 0.3016], ["Ni", "4i", 0.1136, 0, 0.8374], ["Ni", "4i", 0.3373, 0, 0.7095], ["Al", "2c", 0, 0, 0.5], ["Al", "4i", 0.1527, 0, 0.4205], ["Al", "4i", 0.3177, 0, 0.9855], ["Al", "4i", 0.4944, 0, 0.7098]], "relaxed_in": "r²SCAN", "starting_structure": "a guess, made by putting other elements into a known structure and scaling its cell"}, "values": {"sites": {"La1": {"Vzz_1e21_V_per_m2": -11.4, "asymmetry": 0.3, "isotope": "139La", "quadrupole_coupling_size_MHz": 56.8, "highest_NQR_line_MHz": 12.1}, "La2": {"Vzz_1e21_V_per_m2": -10.2, "asymmetry": 0.61, "isotope": "139La", "quadrupole_coupling_size_MHz": 50.7, "highest_NQR_line_MHz": 10.4}, "Ni1": {"Vzz_1e21_V_per_m2": 3.83, "asymmetry": 0.65, "isotope": "61Ni", "quadrupole_coupling_size_MHz": 15.0, "highest_NQR_line_MHz": 8.0}, "Ni2": {"Vzz_1e21_V_per_m2": 1.39, "asymmetry": 0.82, "isotope": "61Ni", "quadrupole_coupling_size_MHz": 5.46, "highest_NQR_line_MHz": 3.02}, "Al1": {"Vzz_1e21_V_per_m2": -1.72, "asymmetry": 0.31, "Vzz_axis": "at 46° to its shortest bond (to Ni)", "isotope": "27Al", "quadrupole_coupling_size_MHz": 6.11, "highest_NQR_line_MHz": 1.8}, "Al2": {"Vzz_1e21_V_per_m2": 2.56, "asymmetry": 0.41, "Vzz_axis": "at 81° to its shortest bond (to Ni)", "isotope": "27Al", "quadrupole_coupling_size_MHz": 9.08, "highest_NQR_line_MHz": 2.64}, "Al3": {"Vzz_1e21_V_per_m2": 1.14, "asymmetry": 0.37, "Vzz_axis": "along a", "isotope": "27Al", "quadrupole_coupling_size_MHz": 4.03, "highest_NQR_line_MHz": 1.18}, "Al4": {"Vzz_1e21_V_per_m2": -1.92, "asymmetry": 0.88, "Vzz_axis": "at 23° to its shortest bond (to Ni)", "isotope": "27Al", "quadrupole_coupling_size_MHz": 6.82, "highest_NQR_line_MHz": 1.84}}}, "ground_state": {"method": "r²SCAN", "program": "our DFT code", "energy_above_hull_meV_per_atom": 117, "magnetic_order": "none"}, "notes_on_the_results": {"notes": ["By Löwdin's projections, Al1's p orbital along the axis of Vzz holds 0.83 electrons, and the two across it 0.71 each on average; Al2's p orbital along the axis of Vzz holds 0.65 electrons, and the two across it 0.79 each on average; Al4's p orbital along the axis of Vzz holds 0.82 electrons, and the two across it 0.74 each on average. These counts move charge from anions to cations, so they compare only between sites with like neighbours, and to about 0.03 electron. In our tests an imbalance of under 0.2 electron followed the gradient poorly.", "The gradient at Ni1 and Ni2 is less sure than the known error says. In our repeats of gradients over 0.3 × 10²¹ V/m² that passed our other checks, our DFT code's and VASP's sizes differed by over a quarter at 17 of 48 sites of Ni and 12 of 44 of Ir, against 4% of all others.", "At La1, La2, Ni1 and Ni2, a coarser mesh of k-points may change the gradient by up to a quarter, or by 0.04 × 10²¹ V/m² where it is small.", "Where the asymmetry is near 1, Vzz's sign and axis say little."]}, "run_times": {"this_property": ["Our DFT code, r²SCAN single point with electric field gradients, 2 runs (14 atoms): 14 s (375 k-points) and 29 s (756 k-points) on 16 vCPUs (AMD EPYC).", "Our DFT code, r²SCAN single point (14 atoms, 375 k-points): 18 s on 16 vCPUs (AMD EPYC).", "Together these used 16 vCPU-minutes."]}}